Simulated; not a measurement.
{"formula": "Ba2DyNbO6", "space_group": "Fm-3m", "property": "Seebeck coefficient against doping and temperature", "of": {"carriers": "electrons"}, "method": {"name": "Boltzmann equation at a constant relaxation time, on HSE06's bands without spin–orbit coupling, as our own script fitted them to its levels and r²SCAN's", "program": "Our DFT code and BoltzTraP2 26.3.1", "known_error": "In our only tests with gaps over 1 eV in r²SCAN, on three oxides and TiCoSb, whose gaps reach 2.2 eV, it fell short of all 14 measured coefficients, typically by a third. Those tests were with spin–orbit coupling."}, "notes": ["BoltzTraP2 interpolated the bands from 125 k-points that symmetry leaves distinct, and misses further points near the edges by about 1 meV.", "Each mass is that of one parabolic band with as many electrons and the same conductivity or Seebeck coefficient.", "While one sign of carrier conducts, the coefficient depends on how the relaxation time changes with energy, and not on its length. The second set of values has scattering in proportion to the density of states, which in doped crystals missed measurements by more, nearly always falling short, and sometimes had the wrong sign.", "Doping only moves the Fermi level in the static crystal's bands, which is crude at 10²¹ per cm³. Phonon drag and polarons are left out, and whether the crystal can be so doped or so heated isn't calculated.", "The remaining notes are on the crystal's structure and ground state.", "Dy is calculated as trivalent, with its 4f electrons held in the core, so their moment and levels are left out. Its PAW file is pslibrary's, regenerated with an added f projector that was set by agreement with VASP.", "The gap in r²SCAN is usually too narrow, but the 4f levels that are left out, above all Pr's and Tb's, can really lie inside a wide gap, and make the real one narrower still."], "caution": "Some of these results are doubtful; see the notes after them.", "structure": {"cell": {"a": 8.461}, "sites": [["Ba", "8c", 0.25, 0.25, 0.25], ["Dy", "4a", 0, 0, 0], ["Nb", "4b", 0.5, 0.5, 0.5], ["O", "24e", 0.2642, 0, 0]], "relaxed_in": "r²SCAN", "starting_structure": "a calculated one from the Materials Project"}, "values": {"net_doping_per_cm3": [1e+18, 1e+19, 1e+20, 1e+21], "seebeck_coefficient_microvolt_per_K": {"300 K": [-658, -460, -265, -87], "600 K": [-729, -530, -333, -140], "900 K": [-766, -568, -370, -174]}, "seebeck_coefficient_with_scattering_by_density_of_states_microvolt_per_K": {"300 K": [-617, -420, -231, -80], "600 K": [-708, -510, -314, -130], "900 K": [-750, -552, -354, -162]}, "conductivity_over_relaxation_time_1e18_per_ohm_m_s": {"300 K": [0.041, 0.41, 4.0, 39], "600 K": [0.039, 0.39, 3.9, 38], "900 K": [0.037, 0.37, 3.7, 36]}, "fermi_level_above_the_conduction_band_bottom_eV": {"300 K": [-0.13, -0.07, -0.01, 0.1], "600 K": [-0.32, -0.2, -0.08, 0.08], "900 K": [-0.52, -0.34, -0.16, 0.06]}, "conductivity_mass_in_electron_masses": {"300 K": [0.69, 0.69, 0.7, 0.73], "600 K": [0.73, 0.73, 0.73, 0.75], "900 K": [0.76, 0.76, 0.76, 0.78]}, "seebeck_mass_in_electron_masses": {"300 K": [3.6, 3.6, 3.6, 3.1], "600 K": [3.1, 3.1, 3.1, 2.8], "900 K": [2.8, 2.8, 2.7, 2.5]}, "highest_power_factor_over_relaxation_time_1e10_W_per_m_K2_s": {"300 K": 38, "600 K": 75, "900 K": 110}, "doping_at_that_power_factor_per_cm3": {"300 K": 4e+20, "600 K": 7e+20, "900 K": 1e+21}, "seebeck_coefficient_at_that_power_factor_microvolt_per_K": {"300 K": -157, "600 K": -168, "900 K": -174}, "gap_of_these_bands_eV": 4.49}, "ground_state": {"method": "r²SCAN", "program": "our DFT code", "energy_above_hull_meV_per_atom": 0, "magnetic_order_without_4f_moments": "none"}, "notes_on_the_results": {"notes": ["The bands are r²SCAN's, corrected by a fit to HSE06's own levels at 56 k-points. Near the edges the fit misses a point that is left out of it by about 1 meV, on average.", "The bands have a gap of 4.49 eV, against a gap of 3.53 eV in r²SCAN. The 4f electrons of Dy are held in the core. That leaves out their moments, which would scatter the carriers, and their levels, which may lie in the gap and trap them.", "Within 0.3 eV of their bottom, the conduction bands have minima at Γ (one valley, shared by 3 bands).", "These bands leave out spin–orbit coupling, which our DFT code can't give with the PAW files that we made to hold 4f in the core. It would change the coefficient wherever it splits or moves a band's edge, and may well split the electrons', which several bands share. In VASP's r²SCAN, the bands have a gap of 3.48 eV with it, and a gap of 3.52 eV without.", "The highest power factor is sought among the dopings of 10¹⁷ to 10²¹ per cm³ that give the coefficient the carriers' own sign, and leave the Fermi level within 0.5 eV of the gap. At 900 K it is still rising at one of those limits."]}, "run_times": {"this_property": ["Our DFT code, r²SCAN single point with band energies, 5 runs (10 atoms, 4×4×4 k-mesh): from 4 s (bands at 20 k-points) to 22 s (bands at 59 k-points) on 4 vCPUs, summing to 46 s.", "Gaussian-process model of a hybrid's correction to the bands, 3 runs: 2 s each on 4 vCPUs (AMD EPYC), summing to 6 s.", "Our DFT code, HSE06 single point with band energies, 2 runs (10 atoms, 4×4×4 k-mesh, light settings): 2.6 min (bands at 20 k-points) and 2.8 min (bands at 28 k-points) on 16 vCPUs (Intel Xeon).", "BoltzTraP2, band interpolation and Boltzmann transport (10 atoms, 12 bands, 125 irreducible k-points): 9 s on 4 vCPUs (AMD EPYC).", "BoltzTraP2, band interpolation and search for valleys (10 atoms, 12 bands, 125 irreducible k-points): 4 s on 4 vCPUs (AMD EPYC).", "Together these used 90 vCPU-minutes."]}}